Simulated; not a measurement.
{"film": "amorphous In₂O₃", "defect": "an oxygen vacancy", "method": "Plane-wave PAW DFT in VASP 6.6.1, with the potentials In_d, Ga_d_GW, Zn, O and H, at 450 eV, in a periodic amorphous cell of about 72 metal atoms, made self-consistent at the one k-point (¼, ¼, ¼). Each run begins with a rough one in PBEsol, which in a charged cell gives a BRMIX warning, as it starts from neutral atoms. Every run is a single point at a structure that r²SCAN relaxed in our DFT code, in a cell that a learned potential had quenched. A defect's structure is a minimum from a search about one site. It needn't be the lowest there, nor its charge the stable one. The cell has one defect for about 100 O, and a uniform background cancels any charge. Its O are matched to the perfect film's by the least movement, which also names any vacant site, and a distance from the defect is from the nearest of that site and its H. r²SCAN and LAK are meta-GGAs, and HSE06 is a screened hybrid. A quadrupole coupling, as NMR sees it, is C_Q = eQV_zz/h, where V_zz is the largest principal value in size of the electric field gradient at the nucleus, with the atoms at rest and no spin. η is that tensor's asymmetry, from 0 to 1, and near 1 the sign of C_Q means little. Q is 2.85783 for ²H, −25.58 for ¹⁷O, 772 for ¹¹⁵In, 107 for ⁷¹Ga and 122 for ⁶⁷Zn, in mb (Pyykkö, Mol. Phys. 116, 1328, 2018), the last good to 8%. The cores are frozen, so their polarisation is left out. The atoms described are any H, any hydroxyl's O, the nearest metal to any H on metal and, where electrons are trapped, the nearby metal or pair of metals whose spheres gain most s electrons in r²SCAN. Beside an H, those must also match the metals that hold the electrons in our DFT code. If that leaves no O or no metal, the most changed one is added, which is that within 4 Å whose 1s level the defect moves most, up or down. In, Ga and Zn count as bonded to O within 2.65, 2.35 and 2.5 Å, and to H within 2.45, 2.2 and 2.25, and H to O within 1.3.", "film's_making": "The film is modelled by 7 cubic, periodic and stoichiometric cells of 180 atoms, with no surface and no hydrogen of their own. A learned potential cooled each from a melt, at 30 K/ps from 1,900 to 700 K, at no pressure. Most compositions were cooled more slowly, but those like this one then tend to crystallise. 5 more of this film's cells were dropped for beginning to crystallise. r²SCAN relaxed the cells to zero pressure, though a cube keeps a shear stress of about 1 GPa, and aged them: it put a vacancy (neutral, and +2) or a proton at each O, or a hydride beside each metal atom, relaxed, undid that and relaxed again, and kept any form that was over 0.04 eV lower with no O–O or metal–metal bond. A wider search can still find lower ones. A sputtered or ALD film isn't made so, and its structure may differ.", "known_errors": "Against PySCF's r²SCAN with all electrons in 11 small molecules, the gradients at In, Ga and Zn were on average 10 to 12% too small with the usual potentials, and 2 to 4% with semicore ones, which free the next s and p shells. With either they were about 4% too small at O, and 3% too large at H. In four cells of amorphous InGaZnO₄, semicore potentials raised In's by 10%, Ga's by 9% and Zn's by 4%. No value here is corrected for that. In five defects' cells with the usual potentials, a cutoff of 600 eV or four k-points moved an element's in r²SCAN by under 1% on average. No larger cell was tried, and no second code has repeated a film.", "lab_check": "Against seven measured couplings of Zn, Ga and O in crystalline oxides and hydroxides, r²SCAN's median miss was 20%, which misses our bar of 15%, LAK's 20% and HSE06's 18%. r²SCAN's were 20 to 26% too small at three Ga, 43% at the one Zn, and up to 17% too large at three O. With semicore potentials, which we tried afterwards, its median miss was 18%. We found none at In or H, or in a film.", "series": "Quadrupole couplings: oxygen vacancies in amorphous In₂O₃", "cell": {"name": "cell 5, site 174", "atoms_with_no_defect": "In72 O108", "side_Å": 13.43, "film's_density_g/cm³": 6.77}, "charge": "+2", "metals_about_the_vacant_site_in_the_perfect_film": "In3", "atoms_within_4_Å_of_the_defect_or_described_below,_by_their_numbers_in_this_cell,_xyz_in_Å": "the vacant site: 0.00 0.00 0.00; O 108: -0.28 -1.33 -0.90; O 121: -1.33 1.06 1.12; In 60: 0.94 -1.90 0.68; In 67: -1.22 0.29 -1.88; In 41: 1.86 1.42 -0.25; O 131: 0.26 1.87 -1.55; O 146: 2.53 -0.21 0.91; O 74: 0.66 -1.33 2.72; In 57: -0.96 2.97 0.12; In 54: -0.83 0.58 3.03; O 120: 1.08 3.03 0.87; In 55: 0.97 -2.10 -2.52; O 133: 2.27 -2.39 -0.93; In 22: -3.35 0.68 0.46; O 92: -3.14 -0.60 -1.37; O 93: 2.81 0.51 -1.99; O 163: -2.57 2.14 -1.04; O 91: 0.25 -0.34 -3.48; In 24: 2.37 -0.12 3.17", "nuclei": [{"nucleus": "¹⁷O of atom 131", "is": "the most changed O within 4 Å", "neighbours_(and_how_many_O_each_metal_has)": "In at 2.11 Å (5 O), In at 2.19 Å (6 O), In at 2.31 Å (6 O), In at 2.34 Å (6 O), In at 2.62 Å (6 O)", "from_the_defect_Å": 2.44, "in_the_perfect_film": "In at 2.16 Å (6 O), In at 2.17 Å (6 O), In at 2.29 Å (6 O), In at 2.32 Å (6 O), In at 2.53 Å (6 O)", "moved_from_there_Å": 0.27, "in_the_perfect_film_in_r²SCAN": {"C_Q_MHz": -1.54, "η": 0.88}, "C_Q_MHz": {"r²SCAN": 2.15, "LAK": 2.11, "HSE06": 2.18}, "η": {"r²SCAN": 0.88, "LAK": 0.84, "HSE06": 0.91}}, {"nucleus": "¹¹⁵In of atom 41", "is": "the most changed metal within 4 Å", "neighbours": "O at 2.11, 2.11, 2.12, 2.18 and 2.19 Å; nearest metal In at 3.24 Å", "from_the_defect_Å": 2.35, "in_the_perfect_film": "O at 2.15, 2.17, 2.17, 2.17, 2.20 and 2.30 Å; nearest metal In at 3.22 Å", "moved_from_there_Å": 0.18, "in_the_perfect_film_in_r²SCAN": {"C_Q_MHz": -89, "η": 0.76}, "C_Q_MHz": {"r²SCAN": 211, "LAK": 209, "HSE06": 223}, "η": {"r²SCAN": 0.59, "LAK": 0.59, "HSE06": 0.6}}], "other_atoms_within_4_Å": {"columns": "the atom (and its neighbours), its distance from the defect in Å, C_Q in MHz in the perfect film in r²SCAN, the same here in r²SCAN, LAK and HSE06, and η here in r²SCAN", "rows": ["O 108 (In3) 1.63 2.96 3.93 3.59 4.20 0.75", "O 121 (In3) 2.04 4.37 4.10 3.73 4.38 0.94", "In 60 (5 O) 2.22 274 -182 -180 -194 0.74", "In 67 (6 O) 2.26 255 190 189 198 0.43", "O 146 (In4) 2.69 1.88 -2.20 -2.15 -2.27 0.33", "O 74 (In4) 3.10 -1.39 -2.55 -2.29 -2.73 0.12", "In 57 (6 O) 3.12 -153 -73 -73 -77 0.50", "In 54 (5 O) 3.20 -259 -288 -286 -307 0.41", "O 120 (In4, was In3) 3.33 -2.95 2.34 2.13 2.54 0.60", "In 55 (5 O, was 6 O) 3.42 282 282 276 299 0.88", "O 133 (In3) 3.43 5.41 4.52 4.26 4.69 0.49", "In 22 (6 O, was 5 O) 3.45 245 256 253 269 0.18", "O 92 (In4) 3.48 2.45 2.44 2.28 2.59 0.91", "O 93 (In4) 3.48 -2.64 -2.50 -2.36 -2.61 0.43", "O 163 (In4) 3.50 -3.06 -2.87 -2.69 -3.05 0.32", "O 91 (In4) 3.50 1.53 -1.83 -1.71 -1.91 0.97", "In 24 (6 O) 3.95 -208 -200 -197 -210 0.09"]}, "run_times": ["r²SCAN ground state, with core levels and field gradients, in VASP, 2 runs (179 to 180 atoms): 799 to 911 s each on 16 vCPUs (AMD EPYC).", "LAK ground state, with core levels and field gradients, in VASP (179 atoms): 489 s on 16 vCPUs (AMD EPYC).", "HSE06 ground state, with core levels and field gradients, in VASP (179 atoms): 2,904 s on 16 vCPUs (AMD EPYC)."]}